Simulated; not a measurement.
{"formula": "La2Zr2O7", "space_group": "Fd-3m", "property": "surface energy and band edges", "of": {"face": "(2 1 0)", "terminations": ["half a plane of La2Zr2, with O at 0.19 Å beneath it as cut", "half a plane of La2Zr2, with O at 0.18 Å beneath it as cut"]}, "method": {"name": "r²SCAN on a slab", "program": "dft"}, "notes": ["The cut leaves half of one plane on each side, and a face that ends in a whole plane can have very different values.", "The cut breaks 12.2 La–O (2.34 to 2.64 Å) and 9.2 Zr–O (2.11 Å) bonds per nm², for the two new faces together.", "The slab's two sides differ, so its energy and stress are their means, and any pair of numbers is in the order of the terminations.", "The slab is bare and stoichiometric. A learned potential (PET-OMat) chose its cut.", "The remaining notes are on the crystal's structure and ground state.", "The gap in r²SCAN is typically 20 to 30% too narrow, by our tests."], "caution": "Some of these results are doubtful; see the notes after them.", "values": {"mean_surface_energy_J_per_m2": null, "ionisation_energy_eV": null, "electron_affinity_eV": null}, "structure": {"origin_choice": 2, "cell": {"a": 10.814}, "sites": [["La", "16c", 0, 0, 0], ["Zr", "16d", 0.5, 0.5, 0.5], ["O", "8a", 0.125, 0.125, 0.125], ["O", "48f", 0.4184, 0.125, 0.125]], "relaxed_in": "r²SCAN", "starting_structure": "a measured one from the Crystallography Open Database", "slab": {"atoms": 176, "thickness_A": 19.3, "surface_cell": {"a": 10.81, "b": 13.24, "gamma": 114.1}}}, "ground_state": {"method": "r²SCAN", "program": "dft", "energy_above_hull_meV_per_atom": 0, "magnetic_order": "none"}, "notes_on_the_results": {"notes": ["As cut, the slab has an electric field inside, from a polar cut or from charge that passes between its sides, and it wasn't relaxed. Another termination of this face needn't have one. Such a field tilts a slab's levels, and makes its energy depend on its thickness. So its figures are unreliable, and none is given as a value.", "The remaining notes are on the crystal's structure and ground state.", "Learned potentials relaxed some other structures of this formula and put them higher, and DFT didn't calculate them, so one may still be lower."], "on_the_method": {"known_error": "None applies, since it gives no value."}}, "run_times": {"this_property": ["The learned potential PET-OMat, first guess at the structure, which DFT may not use (22 atoms): 8 s on 4 vCPUs (AMD EPYC).", "The learned potential PET-OMat, screening and relaxations of candidate slabs, 7 runs: from 75 s (at most 128 atoms, 1 face) to 5.2 min (at most 200 atoms, 1 face) on 16 vCPUs, summing to 18 min.", "r²SCAN single point, 23 runs: from 14 s (22 atoms, 66 k-points) to 77 min (176 atoms, 6 k-points, cell with vacuum) on 16 vCPUs, summing to 4.3 h.", "r²SCAN single point, 6 runs (22 atoms): from 7 s (36 k-points) to 28 s (90 k-points) on 4 vCPUs (AMD EPYC), summing to 94 s.", "r²SCAN single point, 8 runs (cell with vacuum): from 29 min (132 atoms, 40 k-points) to 2.8 h (176 atoms, 32 k-points) on 32 vCPUs (AMD EPYC), summing to 7.7 h.", "r²SCAN relaxation in a fixed cell, 2 runs (3 k-points, cell with vacuum): 12 min (110 atoms, 6 steps) and 52 min (176 atoms, 9 steps) on 16 vCPUs (AMD EPYC).", "r²SCAN single point with band energies (176 atoms, 6 k-points, bands at 10 k-points, cell with vacuum): 36 min on 16 vCPUs (AMD EPYC).", "r²SCAN single point with band energies, 2 runs (22 atoms, bands at 1 k-point): 3 s (16 k-points) and 6 s (3×3×3 k-mesh) on 4 vCPUs (AMD EPYC).", "HSE06 single point (22 atoms, 16 k-points): 33 s on 16 vCPUs (Intel Xeon).", "HSE06 single point (110 atoms, 2 k-points, cell with vacuum): 96 min on 32 vCPUs (Intel Xeon).", "Together these used 400 vCPU-hours.", "These runs were for 11 cuts of its faces together."]}}